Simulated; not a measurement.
{"fragment": "NbI5", "formula": "NbI5", "covered_by": "Cl*, 12 in the cell, or 7.8 a nm²", "face": "NbSi₂(10-12)", "about": "Part of a network of reactions for the thermal atomic layer deposition of NbSi2 on itself. The slab was cut from the crystal at rev-vdW-DF2's lattice (a = 4.810, c = 6.607 Å), and is 7.6 Å thick, with its lowest 52% of atoms held and Si outermost. In rev-vdW-DF2 it had the lowest surface energy, by only 1 to 3%, of 24 endings of 6 low-index faces that aren't polar, each in its smallest cell, at chemical potentials midway between those of the film's equilibria with its two neighbouring solids. In rev-vdW-DF2's tests of this slab with Cl, CO and an adatom, a finer k-mesh than the energies' moved an energy of adsorption by up to 0.006 eV (0.5%), a wider cell (where the site was the same) by 0.01 eV (1.0%), and more held layers by 0.03 eV (2.5%), where the percentages are of those energies' mean size.", "method": "Plane-wave PAW DFT in our DFT code. rev-vdW-DF2 made the structures and vibrations, from starts that learned potentials proposed, and r²SCAN+rVV10, optB88-vdW and RPBE are single points on those structures. optB88-vdW is close kin to rev-vdW-DF2, so their agreement shows little. RPBE has no dispersion, so it binds large fragments too weakly, to the slab and to each other. A star marks what is adsorbed. Energies are electronic, with no zero-point energy unless they say so. PET-MAD ran with D3 dispersion. The slab is Nb27Si60, with its lowest 45 atoms held, in a cell of 1.53 nm² by 30 Å, with a dipole correction. Its k-mesh is 2×2 shifted for structures and 3×3 shifted for energies, which are extrapolated from a Gaussian smearing of 0.2 eV. Each energy had a search for lower electronic states. rev-vdW-DF2's also tested for a magnet, and the other methods have spin only where it found one. In a bond or a structure the slab's atoms are marked (s) and the layer's (l), and z is from the slab's highest atom under the layer alone. Atoms count as bonded within 1.22 times the sum of their covalent radii plus 0.1 Å, and hollows of different stacking aren't told apart. Wavenumbers are with the slab held still, so by the reduced mass the stretch of a bond to one of its atoms is too low, by up to about half where that atom is much the lighter. The layer is held still too, so the stretch of a heavy atom's bond to one of its light atoms can be several times too low. The layer's copies are spectators, and whatever the equation names is added to them. Every structure has that same count, which stay whole on the slab but are arranged anew, and its energy is taken against the layer alone, as its own search arranged it, which needn't be the lowest way. What is added can squeeze the spectators into the rest of a small cell, which can cost more than on a wide face at this coverage. Only a metal atom that is added, bare or in a complex, may bond to spectators, and not if one of its ligands is their like. Any other bond to one counts as another species, and so as another step. Whether such a layer would form, or last at a process's temperature, isn't tested here.", "the_layer_alone_in_rev-vdW-DF2": {"copies_by_their_bonds": {"Cl to 1 Nb and 1 Si": 6, "Cl to 1 Si": 5, "Cl to 1 Nb": 1}, "it_rebuilds_the_face": "It moves atoms of the slab by up to about 1.1 Å."}, "known_errors": ["Against 9 binding energies of H, O and small molecules on Ru, Rh and Ir, derived from measurements, the mean absolute error was 0.33 eV (29% of the mean size) in rev-vdW-DF2, 0.49 (43%) in r²SCAN+rVV10, 0.33 (29%) in optB88-vdW and 0.29 (25%) in RPBE. In rev-vdW-DF2, all of them were too strong. RPBE's error is mostly that of NH₃ and two alkanes, which it binds too weakly or not at all. In rev-vdW-DF2, 7 differences between them of over 0.2 eV (0.61 on average) were 25% off, and 100% had the right sign. So rev-vdW-DF2 missed our pass mark (0.2 eV and 25%, with differences under 50% off and 85% right in sign). Trends between faces are barely tested. No measured case had a halogen, a precursor or a large ligand, or was on Mo or a compound.", "In all 26 whole reactions that were checked against tabulated enthalpies (of metal halides, carbonyls and RuO₄), all four methods put the way from the gaseous precursor to the film too far uphill, by a mean 1.6 to 1.9 eV a molecule (47% to 57% of the mean size). Their spread doesn't show this error, and how it's shared among the steps is unknown.", "That check is of clean faces. Among spectators only two values were checked, water's binding among O on Ru and CO's barrier to burning among O on Rh (with 0.44 of a layer, against the measured 0.5), and the mean absolute error was 0.18 eV (20% of the mean size) in rev-vdW-DF2, 0.33 (37%) in r²SCAN+rVV10, 0.18 (21%) in optB88-vdW and 0.27 (30%) in RPBE. These are too few for a pass.", "A lower arrangement may exist. A fragment that is no step's reactant has seldom had such a start.", "Of 161 random states and tops on covered faces, a search twice as long from another seed found one lower by over 0.1 eV for 29 (18%), by 1.12 eV at most, and only a higher one for 25. It found one for 1 of the 2 that had none.", "In 14 random cases with no spin in the narrower cells, VASP's r²SCAN+rVV10 gave the saddles' heights over their two ends within 0.008 eV of this program's on average (1.0% of their mean size), and 0.04 eV at worst."], "search": "The learned potential PET-MAD relaxed 112 starts, and then 96 changes to the lowest. The starts brought the free molecule down onto the layer or into a hole in it, or took its poses from the clean face, so a lower form may lie behind a barrier. Some were set aside, as it broke up (17 starts); one of the slab's atoms left its site (6 starts); a spectator rose out of contact with the slab (1 start); it bonded to a spectator (1 start). Another learned potential relaxed the lowest again. DFT relaxed 5 of the proposed structures.", "reaction": "NbI5(g) → NbI5*", "its_energy_eV": {"covered": {"rev-vdW-DF2": -0.62, "r²SCAN+rVV10": -0.66, "optB88-vdW": -0.85, "RPBE": 0.4, "range": "1.25 eV, 198% of their mean size (0.23 eV without RPBE)", "signs": "differ, but only by RPBE's"}, "clean": {"rev-vdW-DF2": -3.54, "r²SCAN+rVV10": -3.62, "optB88-vdW": -3.32, "RPBE": -1.53}}, "rise_from_the_clean_face_eV": {"rev-vdW-DF2": 2.93, "r²SCAN+rVV10": 2.96, "optB88-vdW": 2.47, "RPBE": 1.93, "range": "1.03 eV, 40% of their mean size (0.49 eV without RPBE)", "signs": "agree"}, "in_rev-vdW-DF2": {"bonded": "it lies clear of the slab", "bonded_on_the_clean_face": "Nb to 2 Nb and 4 Si; I to 1 Nb and 1 Si; I to 1 Nb; I to 1 Si (×2)", "bonds_to_the_slab_Å": "none, and the nearest contact is 4.91 Å", "own_bonds_Å": {"Nb1–I2": 2.71, "Nb1–I3": 2.6, "Nb1–I4": 2.71, "Nb1–I5": 2.7, "Nb1–I6": 2.72}, "bader_charge_e": 0.06, "bader_charges_e": {"Nb1": 1.61, "I2": -0.32, "I3": -0.26, "I4": -0.33, "I5": -0.31, "I6": -0.33}, "work_function_eV": {"the_layer_alone": 5.49, "with_it": 5.2}, "wavenumbers_cm-1": "7 9 13 20 21 22 27 54 57 76 80 81 97 118 157 220 223 258", "to_the_nearest_spectators_Å": ["I4–Cl(l) 3.77", "I6–Cl(l) 3.84", "I2–Cl(l) 3.86"], "structure_Å": "Nb1 0.00 0.00 5.04; I2 -2.66 -0.05 4.57; I3 0.14 0.04 7.64; I4 -0.02 -2.63 4.39; I5 -0.06 2.60 4.32; I6 2.61 -0.01 4.29; Cl(l) 2.01 -2.33 1.24; Cl(l) 0.89 0.88 0.98; Cl(l) -3.47 2.79 2.07"}, "notes": ["NbI5* is bound differently on the clean face (Nb to 2 Nb and 4 Si; I to 1 Nb and 1 Si; I to 1 Nb; I to 1 Si (×2)), so the two faces' values are of unlike states."], "doubts": ["Some of these results are doubtful; see the notes after them."], "notes_on_the_results": {"doubts": ["NbI5*, with the layer, moves an atom of the slab by about 1.1 Å, so it doesn't simply lie on the face as that was cut.", "In rev-vdW-DF2 2 of 5 starts of NbI5* didn't stay as they were. The lowest of those became NbI4* + I*, 0.04 eV above the given state, which may be short-lived.", "On PET-MAD 17 of 112 starts of NbI5* broke up, so it may split where it reaches the slab, as most of those starts put it in a ready hole in the layer. Its state is only the lowest that stayed whole.", "In rev-vdW-DF2 3 of 6 starts of NbI5* on the clean face didn't stay as they were. The lowest of those became NbI3* + 2 I*, 0.77 eV below the given state, which may be short-lived.", "On PET-MAD 36 of 112 starts of NbI5* on the clean face broke up, so it may split as it lands. Its state is only the lowest that stayed whole."]}, "run_times": ["a search for a fragment's layers with the learned potential PET-MAD (107 atoms): 3,596 s on 16 vCPUs (AMD EPYC).", "anneals by molecular dynamics, and relaxations with a learned potential, and not DFT (99 atoms): 92 s on one shared H100.", "relaxations with a learned potential, and not DFT, 2 runs (99 to 105 atoms): 1 to 2 s each on one shared H100.", "rev-vdW-DF2 relaxation of a slab in our DFT code, 10 runs (99 to 105 atoms): 76 to 617 s each on 16 vCPUs (AMD EPYC, Intel Xeon).", "rev-vdW-DF2 single point on a slab in our DFT code, with a search for lower electronic states, 6 runs (99 to 105 atoms): 26 to 341 s each on 16 vCPUs (AMD EPYC).", "a search for a fragment's poses with the learned potential PET-MAD (93 atoms): 840 s on 16 vCPUs (AMD EPYC).", "a search for a fragment's poses among spectators with the learned potential PET-MAD (105 atoms): 669 s on 16 vCPUs (AMD EPYC).", "r²SCAN+rVV10 single point on a slab in our DFT code, with a search for lower electronic states, 3 runs (99 to 105 atoms): 140 to 448 s each on 16 vCPUs (AMD EPYC, Intel Xeon).", "optB88-vdW single point on a slab in our DFT code, with a search for lower electronic states, 3 runs (99 to 105 atoms): 54 to 117 s each on 16 vCPUs (AMD EPYC, Intel Xeon).", "RPBE single point on a slab in our DFT code, with a search for lower electronic states, 3 runs (99 to 105 atoms): 92 to 194 s each on 16 vCPUs (Intel Xeon).", "rev-vdW-DF2 force constants of an adsorbate by finite differences in our DFT code (105 atoms): 1,706 s on 16 vCPUs (Intel Xeon)."]}